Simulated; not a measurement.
{"formula": "CaAcMg2", "space_group": "Fm-3m", "property": "Bader charges", "method": {"name": "r²SCAN, with Bader's analysis of the density", "program": "our DFT code", "known_error": "In our tests on over 100 crystals, our DFT code's and VASP's mean charges of an element differed by 0.01 e in the median, and by about 0.3 e at most, in perchlorates, where our DFT code's match a calculation with all the electrons."}, "notes": ["A Bader charge is not an oxidation state: in a salt it's usually smaller, and in an alloy it also counts how the atoms share the space.", "Our own script averages the atoms' charges, and gives any maximum of the density on a bond between two like atoms of a non-metal or metalloid to those atoms.", "Electrons between the atoms, as in an electride, count as an atom's unless the density has a maximum there.", "The values leave out spin–orbit coupling."], "structure": {"cell": {"a": 8.131}, "sites": [["Ca", "4a", 0, 0, 0], ["Ac", "4b", 0.5, 0.5, 0.5], ["Mg", "8c", 0.25, 0.25, 0.25]], "relaxed_in": "r²SCAN", "starting_structure": "a calculated one from the Materials Project"}, "values": {"mean_charges_e": {"Ca": 1.24, "Ac": 0.6, "Mg": -0.92}, "mean_basin_volumes_Å3": {"Ca": 18.0, "Ac": 40.7, "Mg": 37.9}}, "ground_state": {"method": "r²SCAN", "program": "our DFT code", "energy_above_hull_meV_per_atom": 4, "magnetic_order": "none"}, "run_times": {"this_property": ["Our DFT code, r²SCAN single point with Bader charges (4 atoms, 12×12×12 k-mesh): 13 s on 4 vCPUs (Intel Xeon)."]}}